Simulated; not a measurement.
{"formula": "Ba3Sr3Bi2N2", "space_group": "P6_3/mmc", "property": "lattice thermal conductivity", "of": {"temperature_K": 300}, "method": {"name": "the phonons' Boltzmann equation with three-phonon, four-phonon and isotope scattering, and wave-like tunnelling between branches, on forces from r²SCAN+rVV10", "program": "The DFT code, phono3py 4.13 and FourPhonon 1.3, with our own scripts for the force constants", "known_error": "In our test of r²SCAN near 300 K on 7 crystals with such strongly damped phonons, it was typically a factor of 1.4 from the measured value, and mostly too low."}, "notes": ["Ba and Sr are ordered here on sites with like surroundings, over which a real sample may mix them at random. The conductivity is the ordered model's. Scattering by disorder is left out, so the disordered alloy's may be several times lower, above all where it mixes unlike masses.", "The conductivity is a mean over directions, for the perfect lattice as it is at 0 K, whether or not that survives to this temperature.", "The force constants were fitted to the forces in 50 randomly displaced supercells, with Born charges found by perturbation theory with r²SCAN.", "The strongest bonds set the cubic forces' share, which says little of a loosely held atom.", "The carriers' medians are weighted by the heat that each mode carries, and that of the free path needn't be the product of the other two. These medians follow whichever modes still carry the heat, so more scattering can raise them.", "Branches are counted from the lowest at each wavevector.", "The phonons' mesh has 405 wavevectors, and a listed mode's share of the heat is that of all its equivalent wavevectors together. The modes nearest Γ also stand for the longer waves that the mesh misses, so their shares, and those of the lowest frequencies, depend on the mesh. The four-phonon rates are sampled at random, so the lifetime and share of a mode that is scattered mostly that way can be far off.", "Tunnelling between branches is in the conductivity, and is left out of the shares of the heat and of the medians.", "An element's sites are numbered in the order in which the structure lists them.", "Wavevectors q are in the reciprocal axes of the conventional cell.", "The vibrations are calculated without spin–orbit coupling, which can shift them with such heavy atoms.", "The remaining notes are on the crystal's structure and ground state.", "The ground state's two gaps alone don't show whether spin–orbit coupling has inverted the bands.", "Without spin–orbit coupling, the gap in r²SCAN+rVV10 of a compound of Pb, Bi or Po can be far wider than the real one, as it is in PbTe and Bi₂Te₃.", "With spin–orbit coupling a gap in r²SCAN+rVV10 is usually too narrow, unless the bands are inverted, so it needn't be nearer the real one than the gap without."], "caution": "Some of these results are doubtful; see the notes after them.", "values": {"conductivity_W_per_m_K": 0.91, "conductivity_by_axis_W_per_m_K": {"a": 0.85, "b": 0.85, "c": 1.0}, "isotopically_pure_conductivity_W_per_m_K": 0.91, "conductivity_in_100_nm_grains_W_per_m_K": 0.8, "conductivity_by_axis_within_one_100_nm_grain_W_per_m_K": {"a": 0.75, "b": 0.75, "c": 0.91}, "frequency_below_which_heat_is_carried_in_100_nm_grains_cm-1": {"50%": 46, "90%": 254}, "percent_of_heat_by_the_lowest_three_branches_in_100_nm_grains": 29, "lattice_thermal_diffusivity_mm2_per_s": 0.71, "isochoric_heat_capacity_MJ_per_m3_K": 1.28, "heat_carriers": {"median_free_path_nm": 4.1, "median_speed_km_per_s": 1.7, "median_lifetime_ps": 3.8, "percent_of_heat_capacity_that_carries_half_the_heat": 2.9}, "frequency_below_which_heat_is_carried_cm-1": {"50%": 41, "90%": 240}, "percent_of_heat_by_frequency_cm-1": {"0 to 50": 60, "50 to 100": 21, "100 to 150": 7, "150 to 200": 2, "200 to 250": 1, "250 to 300": 4, "over 300": 4}, "percent_of_heat_by_branch": {"1": 8, "2": 16, "3": 10, "4": 6, "5": 11, "6": 4, "7 to 60": 45}, "modes_that_carry_the_most_heat": [{"branch": 5, "at": "q = (1/9, 0, 1/5)", "equivalent_wavevectors": 12, "frequency_cm-1": 27, "speed_km_per_s": 3.2, "lifetime_ps": 13, "percent_of_heat": 5.8}, {"branch": 2, "at": "q = (1/9, 0, 1/5)", "equivalent_wavevectors": 12, "frequency_cm-1": 18, "speed_km_per_s": 2.1, "lifetime_ps": 25, "percent_of_heat": 5.1}, {"branch": 2, "at": "q = (1/9, 0, 0)", "equivalent_wavevectors": 6, "frequency_cm-1": 13, "speed_km_per_s": 2.1, "lifetime_ps": 36, "percent_of_heat": 4.0}, {"branch": 1, "at": "q = (1/9, 0, 0)", "equivalent_wavevectors": 6, "frequency_cm-1": 12, "speed_km_per_s": 2.1, "lifetime_ps": 29, "percent_of_heat": 3.3}, {"branch": 4, "at": "q = (1/9, 0, 0)", "equivalent_wavevectors": 6, "frequency_cm-1": 20, "speed_km_per_s": 3.5, "lifetime_ps": 9.9, "percent_of_heat": 3.1}, {"branch": 5, "at": "q = (0, 0, 1/5)", "equivalent_wavevectors": 2, "frequency_cm-1": 20, "speed_km_per_s": 3.6, "lifetime_ps": 25, "percent_of_heat": 2.9}, {"branch": 1, "at": "q = (1/9, 0, 1/5)", "equivalent_wavevectors": 12, "frequency_cm-1": 16, "speed_km_per_s": 1.9, "lifetime_ps": 11, "percent_of_heat": 1.8}, {"branch": 2, "at": "q = (1/9, 1/9, 0)", "equivalent_wavevectors": 6, "frequency_cm-1": 22, "speed_km_per_s": 2.0, "lifetime_ps": 15, "percent_of_heat": 1.3}], "heat_capacity_weighted_anharmonic_linewidth_percent_of_frequency": 4.6, "cubic_forces_at_classical_thermal_displacements_percent_of_harmonic": 16, "four_phonon_percent_of_heat_carrying_phonons_scattering": 18, "tunnelling_percent_of_conductivity": 24}, "structure": {"cell": {"a": 7.496, "c": 12.632}, "sites": [["Ba", "6h", 0.8261, 0.6522, 0.25], ["Sr", "6g", 0.5, 0, 0], ["Bi", "2a", 0, 0, 0], ["Bi", "2c", "1/3", "2/3", 0.25], ["N", "4f", "1/3", "2/3", 0.6143]], "relaxed_in": "r²SCAN+rVV10", "starting_structure": "a calculated one from the Materials Project"}, "ground_state": {"method": "r²SCAN+rVV10", "program": "dft", "energy_above_hull_meV_per_atom": 11, "magnetic_order": "none"}, "notes_on_the_results": {"notes": ["The conductivity would be 23% higher without four-phonon scattering, and 1% lower in the relaxation-time approximation.", "Our own correction for the longest sound waves, which phono3py's mesh samples poorly, gives 8% of the conductivity.", "The grains' walls are taken to scatter every phonon. The conductivity in grains includes 0.21 W/(m K) of tunnelling, which was calculated again with the walls' scattering added to the modes' widths. The values by axis within one grain include tunnelling.", "Tunnelling isn't calculated again for the mean values without four-phonon scattering and with one isotope of each element, but is held at 0.21 W/(m K).", "By the fitted force constants, the lowest optical mode at Γ is 13 cm⁻¹, with 71% of its kinetic energy on Sr and 26% on Ba; and the lowest mode of the waves that double the cell, at A, is 22 cm⁻¹, moving the atoms mostly perpendicular to c, with 54% of its kinetic energy on Sr, 22% on Ba and 22% on Bi (13% on Bi1). Under 40 cm⁻¹ the fit can be off by tens of cm⁻¹, and can hide a weak instability. A mode can be low because its atoms are heavy, so these shares needn't show which atom is held most loosely.", "At 300 K its phonons are strongly damped. Heat then also shifts their frequencies, which is left out, and can change the value by a third or more.", "A separate calculation of its harmonic spectrum, by frozen waves, found no imaginary mode at its own wavevectors."]}, "run_times": {"this_property": ["Drawing of randomly displaced supercells: 2 s on 4 vCPUs (AMD EPYC).", "r²SCAN+rVV10 single point, 54 runs: from 21 s (80 atoms, 3 k-points) to 97 s (100 atoms, 6 k-points) on 16 vCPUs, summing to 37 min.", "r²SCAN DFPT permittivity and Born charges with their ground state (20 atoms, 75 k-points, further k-points of its own for the field's response): 2.2 min on 16 vCPUs (AMD EPYC).", "phono3py and FourPhonon, phonon Boltzmann transport with three-phonon scattering and randomly sampled four-phonon processes, after a fit of force constants to given forces (20 atoms, 405 three-phonon q-points): 4.2 min on 16 vCPUs (AMD EPYC).", "Together these used 12 vCPU-hours."]}}